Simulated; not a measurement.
{"formula": "LaCeO2Br2", "space_group": "P4mm", "property": "effective masses", "method": {"name": "r²SCAN+rVV10 without spin–orbit coupling or phonons, as the bare bands' conductivity masses, averaged over each edge's carriers at 300 K", "program": "The DFT code and BoltzTraP2 26.3.1"}, "notes": ["A carrier's mass is the harmonic mean over directions.", "The distance to the next band is the least at one k-point, among the states within 0.1 eV of the edge.", "The masses are averaged over magnetic domains.", "The moments are held in their order, which a real crystal may have lost at 300 K. Another order, even of nearly the same energy, can halve or double a heavy mass.", "Values are capped at 50 mₑ. A heavier mass is only rough, and the interpolation's noise can make it far too light.", "The remaining notes are on the crystal's structure and ground state.", "r²SCAN leaves the 4f electron of trivalent Ce at the Fermi level, which can make an insulator a metal. A partly filled 4f shell has several states in r²SCAN, and a calculation can end in one that is up to 0.1 eV per atom above the lowest.", "Beside the open 4f shell of trivalent Ce, Eu or Yb, the gap in r²SCAN+rVV10 usually opens at the 4f levels, and was 4 to 8 times too narrow in our tests on five oxides.", "r²SCAN+rVV10 can choose the wrong magnetic order, or give one to a crystal that really has none."], "caution": "Some of these results are doubtful; see the notes after them.", "values": {"electron_mass_mₑ": 4.4, "electron_masses_by_direction_mₑ": {"in the ab plane": 3.2, "along c": 15}, "electron_density_of_states_mass_mₑ": 3.4, "effective_density_of_conduction_states_at_300_K_per_cm3": 1.6e+20, "distance_to_the_next_conduction_band_of_its_spin_eV": 0.04, "hole_mass_mₑ": "over 50", "hole_masses_by_direction_mₑ": {"in the ab plane": 39, "along c": "over 50"}, "hole_density_of_states_mass_mₑ": 20, "effective_density_of_valence_states_at_300_K_per_cm3": 2.3e+21, "distance_to_the_next_valence_band_of_its_spin_eV": 2.93}, "structure": {"cell": {"a": 4.122, "c": 7.399}, "sites": [["La", "1a", 0, 0, 0], ["Ce", "1b", 0.5, 0.5, 0.321], ["O", "2c", 0.5, 0, 0.1637], ["Br", "1a", 0, 0, 0.5226], ["Br", "1b", 0.5, 0.5, 0.7992]], "relaxed_in": "r²SCAN+rVV10", "starting_structure": "a calculated one from the Open Quantum Materials Database"}, "ground_state": {"method": "r²SCAN+rVV10", "program": "dft", "energy_above_hull_meV_per_atom": 1, "magnetic_order": "antiferromagnetic"}, "notes_on_the_results": {"notes": ["Holes: 39.4 mₑ in the ab plane and 670 along c, with a harmonic mean of 57. Their density-of-states mass, with all bands and valleys, is 20.4 mₑ. At the edge's own wavevector, the next band of its spin lies 3.35 eV lower. Among the states within 0.1 eV of the edge, that vertical distance falls to about 2.93 eV.", "The gap of these bands, 0.80 eV, is well under HSE06's, 3.54, so their edges may be other states than the real ones, or have other shapes.", "The conduction band may be cerium's 4f, which r²SCAN misplaces.", "The magnetic cell is twice as large as the crystal's primitive cell. That folds the bands, so the next band can be the same one, brought from another wavevector.", "The remaining notes are on the crystal's structure and ground state.", "The crystal's strongest bonds, judged by their lengths, formed layers before its relaxation, and now form a three-dimensional network."], "on_the_method": {"known_error": "We have no test on magnets or on bands as narrow as its electrons' and holes', whose masses depend strongly on the functional, and whose real carriers often hop as small polarons."}}, "run_times": {"this_property": ["r²SCAN+rVV10 single point with band energies, 5 runs (12 atoms, 160 k-points, spin-polarised): from 38 s (bands at 9 k-points) to 2.7 min (bands at 320 k-points) on 16 vCPUs (Intel Xeon), summing to 7.1 min.", "BoltzTraP2, band interpolation and Boltzmann transport (12 atoms, 8 bands, 119 irreducible k-points): 4 s on 4 vCPUs (AMD EPYC).", "Together these used 1.9 vCPU-hours."]}}